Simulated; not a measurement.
{"formula": "Y2Pt4InAl", "space_group": "P-3m1", "property": "plasma frequency and Fermi velocity", "method": {"name": "r²SCAN", "program": "The DFT code and BoltzTraP2 26.3.1", "known_error": "In our tests on 28 metals, its plasma frequencies missed the measured ones by 13% in the median and were mostly too high, most of all in the magnets Fe and FeSn, at 1.7 and 2.6 times the measured."}, "notes": ["BoltzTraP2 interpolated the bands from 1100 irreducible k-points. The sums over the Fermi surface are at 300 K, without spin–orbit coupling. The plasma frequency is Drude's, unscreened. All electrons are taken to have one mean free path λ, which isn't calculated. Correlations that make electrons heavier are left out."], "values": {"plasma_frequency_eV": 4.73, "rms_fermi_velocity_1e5_m_per_s": 5.82, "resistivity_times_mean_free_path_1e-16_ohm_m2": 14.2, "lowest_plasma_frequency_eV": 3.97, "highest_plasma_frequency_eV": 5.07, "resistivity_times_mean_free_path_along_best_axis_1e-16_ohm_m2": 12.8, "resistivity_times_mean_free_path_along_worst_axis_1e-16_ohm_m2": 18.3}, "structure": {"cell": {"a": 4.428, "c": 9.164}, "sites": [["Y", "2d", "1/3", "2/3", 0.2539], ["Pt", "2d", "1/3", "2/3", 0.58], ["Pt", "2d", "1/3", "2/3", 0.9036], ["In", "1a", 0, 0, 0], ["Al", "1b", 0, 0, 0.5]], "relaxed_in": "r²SCAN", "starting_structure": "a calculated one from the Open Quantum Materials Database"}, "ground_state": {"method": "r²SCAN", "program": "dft", "energy_above_hull_meV_per_atom": 42, "magnetic_order": "none"}, "notes_on_the_results": {"notes": ["The plasma frequency is 5.07 eV in the ab plane and 3.97 along c, with a root mean square of 4.73. On their own k-mesh, these sums have 0.49 states per eV and atom at the Fermi level.", "The resistivity times λ is 12.8 × 10⁻¹⁶ Ω m² in the ab plane and 18.3 along c, with a harmonic mean of 14.2."]}, "run_times": {"this_property": ["r²SCAN single point with band energies (8 atoms, 375 k-points, bands at 60 k-points): 14 s on 4 vCPUs (Intel Xeon).", "r²SCAN single point with band energies, 6 runs (8 atoms, 375 k-points): from 7 s (bands at 165 k-points) to 13 s (bands at 1,100 k-points) on 16 vCPUs (AMD EPYC), summing to 60 s.", "BoltzTraP2, band interpolation and Boltzmann transport, 4 runs (8 atoms, 5 bands): from 7 s (60 irreducible k-points) to 12 s (1,100 irreducible k-points) on 4 vCPUs (Intel Xeon), summing to 34 s.", "Together these used 19 vCPU-minutes."]}}